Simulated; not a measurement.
{"formula": "Ba5Nb4O15", "space_group": "P-3m1", "property": "a calculation that gave no result", "of": {"calculation": "a search for hops corrected in HSE06", "settings": {"ion": "O", "by": "vacancy", "directions": 1}}, "method": {"name": "a search for hops corrected in HSE06, for the crystal as relaxed in r²SCAN", "program": "dft"}, "notes": ["The remaining notes are on the crystal's structure and ground state.", "In a wide-gap oxide of Ti, V, Nb, Ta, Mo or W, the gap in r²SCAN is typically 0 to 15% below the measured edge of absorption, by our tests."], "structure": {"cell": {"a": 5.812, "c": 11.82}, "sites": [["Ba", "1a", 0, 0, 0], ["Ba", "2d", "1/3", "2/3", 0.2084], ["Ba", "2d", "1/3", "2/3", 0.5708], ["Nb", "2c", 0, 0, 0.3169], ["Nb", "2d", "1/3", "2/3", 0.8949], ["O", "3e", 0.5, 0, 0], ["O", "6i", 0.1634, 0.8366, 0.387], ["O", "6i", 0.1697, 0.8303, 0.8082]], "relaxed_in": "r²SCAN", "starting_structure": "a measured one from the Crystallography Open Database"}, "ground_state": {"method": "r²SCAN", "program": "dft", "energy_above_hull_meV_per_atom": 0, "magnetic_order": "none"}, "notes_on_the_results": {"notes": ["No barrier is given for O by vacancies, since HSE06's saddle wasn't reached in 10 steps. The search ran in the learned potential PET-MAD, in a supercell of 72 atoms that repeats every 10.1 Å, with the crystal's lattice held. The vacancy is made by removing O²⁻, against a uniform background charge. The lattice is r²SCAN's, and HSE06's own could give another barrier. As the potential relaxes it in this supercell, without DFT, the vacancy is lowest at O2. It is 0.58 eV higher at O3 and 0.77 eV higher at O1. In HSE06, O2 is the lowest, and O3 is 0.63 eV higher. Energies are counted from the vacancy's lowest form, and the potential's values, in the same supercell, are in brackets. Those come from structures that the potential relaxed and DFT didn't. The vacancy's hops calculated in HSE06 are one from O3 to O3, of 2.85 Å along a, with its saddle at 0.87 eV (1.07); one from O2 to O3, of 2.85 Å, at 2.00 eV (0.78). DFT's steps broke off before they had settled the saddle at 2.00 eV, so that energy is only the last step's, and is no result. The potential's own energies, on structures that it relaxed and DFT didn't, give 1.07 eV in this supercell. DFT has no energy for the saddle that limits the path, and each figure that it has comes from a run that broke down, so it is no result. In the supercell the potential has 1.07 eV for the saddle that limits its own easiest path, and on the same structures, with no atom moved, a second potential, PET-OMat, has 1.07 eV."]}, "run_times": {"this_calculation": ["HSE06 single point, 19 runs: from 13 s (24 atoms, 9 k-points) to 59 s (71 atoms, 1 k-point, charged cell) on 16 vCPUs, summing to 13 min.", "r²SCAN single point, 14 runs: from 6 s (24 atoms, 9 k-points) to 24 s (71 atoms, 1 k-point, charged cell) on 4 vCPUs (AMD EPYC), summing to 4.2 min.", "The learned potential PET-MAD, relaxations and nudged elastic bands for a vacancy's hops (71 atoms, at least 8 paths, minima and saddles relaxed again with 215 atoms): 12 min on 16 vCPUs (AMD EPYC).", "The learned potential PET-MAD, finite-difference Hessian to precondition DFT's steps, 4 runs (71 atoms): 73 to 82 s each on 4 vCPUs (AMD EPYC), summing to 5.1 min.", "Together these used 7.2 vCPU-hours."]}}